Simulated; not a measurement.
{"formula": "Nb14WFe", "space_group": "Cmmm", "property": "magnetic ground state among collinear orders", "method": {"name": "r²SCAN", "program": "dft", "known_error": "On metals of V to Ni other than oxides and halides in our tests, it told rightly whether a magnet has a net moment or is an antiferromagnet in 82 of 96, made strong magnets' net moments 14% too large on average, and gave moments to 13 of 22 that have no magnetic order. Its competing phases and elements may have used any of our builds. Put on one zero, their energies agreed within 0.13 meV per atom in nine of ten, but about one magnetic run in fifty ended in another state."}, "notes": ["The moments are spins alone, and a site's is that within a sphere whose radius is about 0.4 of its atom's shortest bond.", "A label such as Nb2 counts that element's sites, in the structure's order.", "The values with spin–orbit coupling rest on a further run, with no atom moved and the spins started along c. All the others leave it out.", "r²SCAN puts the magnetic metals Cr, Fe and Co too low in energy beside many of their compounds, so one that has been made can seem unstable, most of all where that element is among its competing phases.", "Plain r²SCAN's moments in the antiferromagnetic metals that we tested were about right where the measured ones are large, but 1 to 2 μB too high where those are about 2 μB or less. Plain r²SCAN also gives moments, small or large, to many metals that have no magnetic order."], "caution": "Some of these results are doubtful; see the notes after them.", "values": {"magnetic_order": "antiferromagnetic", "kind_of_order_is_decided_in_this_method": true, "net_moment_μB_per_formula_unit": 0.0, "site_moments_μB": {"Nb2": [0.07, -0.07], "Nb6": [0.09, -0.09], "W": [0.06, -0.06], "Fe": [2.31, -2.31]}, "with_spin_orbit": {"sizes_of_spin_moments_μB": {"Fe": 2.31}}, "without_it_on_the_same_k_points": {"sizes_of_spin_moments_μB": {"Fe": 2.31}}, "list_of_orders": [{"order": "spins opposed in all of the Fe–Fe pairs at 5.68 Å and all at 9.22 Å", "energy_meV_per_magnetic_atom": -10.5}, {"order": "the ground state's order (spins opposed in all of the Fe–Fe pairs at 5.68 Å and none at 9.22 Å)", "energy_meV_per_magnetic_atom": -7.8}, {"order": "spins opposed in none of the Fe–Fe pairs at 5.68 Å and all at 9.22 Å", "energy_meV_per_magnetic_atom": -0.7}, {"order": "parallel spins", "energy_meV_per_magnetic_atom": 0}]}, "structure": {"cell": {"a": 6.538, "b": 9.219, "c": 9.276}, "sites": [["Nb", "2a", 0, 0, 0], ["Nb", "2b", 0.5, 0, 0], ["Nb", "4e", 0.25, 0.25, 0], ["Nb", "4f", 0.25, 0.25, 0.5], ["Nb", "8n", 0, 0.25, 0.2514], ["Nb", "8o", 0.25, 0, 0.2617], ["W", "2c", 0.5, 0, 0.5], ["Fe", "2d", 0, 0, 0.5]], "relaxed_in": "r²SCAN", "starting_structure": "a guess, made by putting other elements into a known structure and scaling its cell"}, "ground_state": {"method": "r²SCAN", "program": "dft", "energy_above_hull_meV_per_atom": 31}, "notes_on_the_results": {"notes": ["By their coarse meshes of k-points, the list's energies can be several meV off.", "Spins are opposed in all of the Fe–Fe pairs at 5.65 Å and in none at 6.54 Å. The spins form alternating (010) layers, 4.6 Å apart.", "This is the lowest state found from 11 collinear starts. The list's distances and energies, per Fe, are from rougher runs with fewer k-points, on the structure relaxed from parallel spins. With the two compared states relaxed and with the full k-points, this state lies 12.9 meV per Fe below parallel spins. The order that is lowest in the list was relaxed too, and ended clearly higher. The list leaves out further states, from +14.7 up."]}}